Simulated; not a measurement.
{"material": "amorphous NdTaO₄ on GaN", "family": "amorphous insulators on GaN and silicon carbide", "design": {"channel": "GaN", "host": "Ta", "guest": "Nd", "share": 0.5, "nitrogen": 0}, "what": "one periodic stack of amorphous NdTaO₄ and GaN(0001), with two interfaces", "formula": "Ga120Nd17Ta17H18N120O77", "method": "Quenched from the melt with the learned potential PET-MAD, and partly relaxed in r²SCAN (our DFT code) with the channel's inner planes held. The barriers use this stack's line-up, HSE06 edges for the channel, and dielectric-dependent PBE0 edges for the vibrating glass. The channel is two mirrored halves, whose backs are capped with hydrogen and face each other across a gap.", "check_against_measurements": {"summary": "Barriers for holes were compared with 18 photoemission values from three groups, mostly of simple oxides on GaN. A change of insulator within one group's values was 0.63 eV off, against 1.03 eV for predicting no change, but among the metal oxides alone it was hardly better than predicting no change. Barriers for electrons failed the same check (1.6 eV off, no better than no change), and oxynitrides, the interface's own dipole and the other properties are unchecked.", "properties": {"barrier for holes": {"bar": "missed, with an error in a change of 0.63 eV, where 0.5 was allowed and predicting no change gives 1.03", "least_change_taken_as_resolved": "0.65 eV"}}, "failed": {"barrier for electrons": "an error in a change of 1.63 eV, against a bar of 0.50 and 1.60 for predicting no change"}}, "known_limit": "Against 12 measured cases on GaN and SiC, ten of this method's conduction edges were within about 0.8 eV, as often high as low. MgO's was about 3 eV too low, and that of an oxide of Al and Ti 1.5 eV too high. So a change in the barrier for electrons between insulators was no better than predicting none. Where our DFT code holds a lanthanide's 4f shell in the core, it uses pslibrary's PAW files with an added f projector. That projector was set by agreement with VASP, so a repeat in VASP isn't wholly independent.", "caveats": ["The learned potential treated Nd as La. DFT has Nd with its 4f shell in the core, so the edges leave out any 4f levels.", "By our own rule, a cell is partly crystallised if its cations' strongest Bragg peak is over half a perfect crystal's. Glassy ones have 0.15 to 0.4 of it, and some lie between.", "The hybrid's gaps of these glasses can miss those of real films by about 2 eV either way. Silica's is 9.9 eV against a measured 8.9 (Afanas'ev and Stesmans, 2000), and MgO's barriers on GaN are 2.3 eV for holes and 0.1 for electrons, against a measured 1.2 and 2.8 (Supardan and colleagues, 2019)."], "against_photoemission": "This very pair wasn't compared. In the check's Ta₂O₅ on GaN, the insulator's conduction edge over the channel's valence edge is 0.78 eV above one group's measured value, and the barrier for holes is 0.44 eV above one group's measured value. This design may miss by another amount.", "quench_ps": 13.8, "partly_crystallised": false, "strongest_bragg_peak_of_the_cations": 0.33, "barriers_ev": {"electrons": 2.104, "holes": 0.656}, "r2scan_gap_at_one_k_point_ev": 1.79, "largest_force_left_ev_angstrom": 0.204, "structure_from_learned_potential": {"lattice_angstrom": [[9.567, 5.524, 0.0], [-9.567, 5.524, 0.0], [0.0, 0.0, 47.555]], "sites_fractional": [["Ga", 0.006, 0.5004, 0.5908], ["Ga", 0.1685, 0.8317, 0.59], ["Ga", 0.9915, 0.9932, 0.5922], ["Ga", 0.1644, 0.3311, 0.5834], ["Ga", 0.3363, 0.6692, 0.5893], ["Ga", 0.3341, 0.1628, 0.5897], ["Ga", 0.4975, 0.4993, 0.5887], ["Ga", 0.6668, 0.8366, 0.5866], ["Ga", 0.5018, 0.9988, 0.591], ["Ga", 0.6623, 0.3307, 0.591], ["Ga", 0.8302, 0.6626, 0.5896], ["Ga", 0.8346, 0.166, 0.5905], ["N", 0.1685, 0.6665, 0.5757], ["N", 0.3346, 0.9977, 0.5767], ["N", 0.1623, 0.1606, 0.5782], ["N", 0.3312, 0.4999, 0.5759], ["N", 0.4992, 0.8336, 0.5752], ["N", 0.4985, 0.3329, 0.5758], ["N", 0.6644, 0.665, 0.5759], ["N", 0.8357, 0.0018, 0.5755], ["N", 0.6663, 0.1669, 0.577], ["N", 0.8346, 0.4967, 0.5783], ["N", 0.9997, 0.831, 0.5776], ["N", 0.0002, 0.3342, 0.5755], ["Ga", 0.1668, 0.6666, 0.5353], ["Ga", 0.3341, 0.9991, 0.5356], ["Ga", 0.1658, 0.1638, 0.5353], ["Ga", 0.3344, 0.5016, 0.5344], ["Ga", 0.4997, 0.834, 0.5348], ["Ga", 0.5004, 0.3332, 0.5352], ["Ga", 0.6666, 0.6664, 0.5349], ["Ga", 0.8345, 0.0011, 0.5351], ["Ga", 0.6663, 0.1665, 0.536], ["Ga", 0.8334, 0.4991, 0.5361], ["Ga", 0.0003, 0.8332, 0.536], ["Ga", 0.9982, 0.3336, 0.5346], ["N", 0.0, 0.5, 0.5219], ["N", 0.1667, 0.8333, 0.5219], ["N", 0.0, 0.0, 0.5219], ["N", 0.1667, 0.3333, 0.5219], ["N", 0.3333, 0.6667, 0.5219], ["N", 0.3333, 0.1667, 0.5219], ["N", 0.5, 0.5, 0.5219], ["N", 0.6667, 0.8333, 0.5219], ["N", 0.5, 0.0, 0.5219], ["N", 0.6667, 0.3333, 0.5219], ["N", 0.8333, 0.6667, 0.5219], ["N", 0.8333, 0.1667, 0.5219], ["Ga", 0.0, 0.5, 0.4808], ["Ga", 0.1667, 0.8333, 0.4808], ["Ga", 0.0, 0.0, 0.4808], ["Ga", 0.1667, 0.3333, 0.4808], ["Ga", 0.3333, 0.6667, 0.4808], ["Ga", 0.3333, 0.1667, 0.4808], ["Ga", 0.5, 0.5, 0.4808], ["Ga", 0.6667, 0.8333, 0.4808], ["Ga", 0.5, 0.0, 0.4808], ["Ga", 0.6667, 0.3333, 0.4808], ["Ga", 0.8333, 0.6667, 0.4808], ["Ga", 0.8333, 0.1667, 0.4808], ["N", 0.1667, 0.6667, 0.4673], ["N", 0.3333, 1.0, 0.4673], ["N", 0.1667, 0.1667, 0.4673], ["N", 0.3333, 0.5, 0.4673], ["N", 0.5, 0.8333, 0.4673], ["N", 0.5, 0.3333, 0.4673], ["N", 0.6667, 0.6667, 0.4673], ["N", 0.8333, 1.0, 0.4673], ["N", 0.6667, 0.1667, 0.4673], ["N", 0.8333, 0.5, 0.4673], ["N", 0.0, 0.8333, 0.4673], ["N", 1.0, 0.3333, 0.4673], ["Ga", 0.1667, 0.6667, 0.4262], ["Ga", 0.3333, 1.0, 0.4262], ["Ga", 0.1667, 0.1667, 0.4262], ["Ga", 0.3333, 0.5, 0.4262], ["Ga", 0.5, 0.8333, 0.4262], ["Ga", 0.5, 0.3333, 0.4262], ["Ga", 0.6667, 0.6667, 0.4262], ["Ga", 0.8333, 1.0, 0.4262], ["Ga", 0.6667, 0.1667, 0.4262], ["Ga", 0.8333, 0.5, 0.4262], ["Ga", 0.0, 0.8333, 0.4262], ["Ga", 1.0, 0.3333, 0.4262], ["N", 0.0, 0.5, 0.4127], ["N", 0.1667, 0.8333, 0.4127], ["N", 0.0, 0.0, 0.4127], ["N", 0.1667, 0.3333, 0.4127], ["N", 0.3333, 0.6667, 0.4127], ["N", 0.3333, 0.1667, 0.4127], ["N", 0.5, 0.5, 0.4127], ["N", 0.6667, 0.8333, 0.4127], ["N", 0.5, 0.0, 0.4127], ["N", 0.6667, 0.3333, 0.4127], ["N", 0.8333, 0.6667, 0.4127], ["N", 0.8333, 0.1667, 0.4127], ["Ga", 0.0, 0.5, 0.3715], ["Ga", 0.1667, 0.8333, 0.3715], ["Ga", 0.0, 0.0, 0.3715], ["Ga", 0.1667, 0.3333, 0.3715], ["Ga", 0.3333, 0.6667, 0.3715], ["Ga", 0.3333, 0.1667, 0.3715], ["Ga", 0.5, 0.5, 0.3715], ["Ga", 0.6667, 0.8333, 0.3715], ["Ga", 0.5, 0.0, 0.3715], ["Ga", 0.6667, 0.3333, 0.3715], ["Ga", 0.8333, 0.6667, 0.3715], ["Ga", 0.8333, 0.1667, 0.3715], ["N", 0.1667, 0.6667, 0.3581], ["N", 0.3333, 1.0, 0.3581], ["N", 0.1667, 0.1667, 0.3581], ["N", 0.3333, 0.5, 0.3581], ["N", 0.5, 0.8333, 0.3581], ["N", 0.5, 0.3333, 0.3581], ["N", 0.6667, 0.6667, 0.3581], ["N", 0.8333, 1.0, 0.3581], ["N", 0.6667, 0.1667, 0.3581], ["N", 0.8333, 0.5, 0.3581], ["N", 0.0, 0.8333, 0.3581], ["N", 1.0, 0.3333, 0.3581], ["H", 0.3333, 1.0, 0.3366], ["H", 0.1667, 0.1667, 0.3366], ["H", 0.3333, 0.5, 0.3366], ["H", 0.5, 0.8333, 0.3366], ["H", 0.6667, 0.6667, 0.3366], ["H", 0.6667, 0.1667, 0.3366], ["H", 0.8333, 0.5, 0.3366], ["H", 0.0, 0.8333, 0.3366], ["H", 1.0, 0.3333, 0.3366], ["Ga", 0.0028, 0.5014, 0.0024], ["Ga", 0.1698, 0.8334, 0.0009], ["Ga", 0.9981, 0.996, 0.0021], ["Ga", 0.1661, 0.3279, 0.9996], ["Ga", 0.3366, 0.6636, 0.0023], ["Ga", 0.3317, 0.1645, 0.0], ["Ga", 0.5075, 0.5, 0.9997], ["Ga", 0.6674, 0.8315, 0.0095], ["Ga", 0.5029, 0.0025, 0.9976], ["Ga", 0.672, 0.3364, 0.9964], ["Ga", 0.8398, 0.6666, 0.0035], ["Ga", 0.8323, 0.1662, 0.9984], ["N", 0.1717, 0.6671, 0.0147], ["N", 0.3368, 0.0007, 0.0132], ["N", 0.1657, 0.1635, 0.0142], ["N", 0.3366, 0.4957, 0.0128], ["N", 0.5007, 0.8342, 0.0136], ["N", 0.5024, 0.3308, 0.012], ["N", 0.6694, 0.6656, 0.0153], ["N", 0.8329, 0.0009, 0.0144], ["N", 0.6676, 0.1688, 0.0121], ["N", 0.8342, 0.4962, 0.0146], ["N", 0.0053, 0.8349, 0.0148], ["N", 0.001, 0.3308, 0.0129], ["Ga", 0.1668, 0.6669, 0.0554], ["Ga", 0.3341, 0.0005, 0.0543], ["Ga", 0.1675, 0.1669, 0.0549], ["Ga", 0.3336, 0.4985, 0.0545], ["Ga", 0.4979, 0.8344, 0.0557], ["Ga", 0.501, 0.3323, 0.0538], ["Ga", 0.6665, 0.6642, 0.0564], ["Ga", 0.8355, 0.003, 0.0559], ["Ga", 0.6668, 0.1677, 0.0535], ["Ga", 0.8326, 0.4977, 0.0551], ["Ga", 0.0015, 0.8339, 0.0555], ["Ga", 0.0002, 0.3326, 0.0544], ["N", 0.0, 0.5, 0.0681], ["N", 0.1667, 0.8333, 0.0681], ["N", 0.0, 0.0, 0.0681], ["N", 0.1667, 0.3333, 0.0681], ["N", 0.3333, 0.6667, 0.0681], ["N", 0.3333, 0.1667, 0.0681], ["N", 0.5, 0.5, 0.0681], ["N", 0.6667, 0.8333, 0.0681], ["N", 0.5, 0.0, 0.0681], ["N", 0.6667, 0.3333, 0.0681], ["N", 0.8333, 0.6667, 0.0681], ["N", 0.8333, 0.1667, 0.0681], ["Ga", 0.0, 0.5, 0.1092], ["Ga", 0.1667, 0.8333, 0.1092], ["Ga", 0.0, 0.0, 0.1092], ["Ga", 0.1667, 0.3333, 0.1092], ["Ga", 0.3333, 0.6667, 0.1092], ["Ga", 0.3333, 0.1667, 0.1092], ["Ga", 0.5, 0.5, 0.1092], ["Ga", 0.6667, 0.8333, 0.1092], ["Ga", 0.5, 0.0, 0.1092], ["Ga", 0.6667, 0.3333, 0.1092], ["Ga", 0.8333, 0.6667, 0.1092], ["Ga", 0.8333, 0.1667, 0.1092], ["N", 0.1667, 0.6667, 0.1227], ["N", 0.3333, 1.0, 0.1227], ["N", 0.1667, 0.1667, 0.1227], ["N", 0.3333, 0.5, 0.1227], ["N", 0.5, 0.8333, 0.1227], ["N", 0.5, 0.3333, 0.1227], ["N", 0.6667, 0.6667, 0.1227], ["N", 0.8333, 1.0, 0.1227], ["N", 0.6667, 0.1667, 0.1227], ["N", 0.8333, 0.5, 0.1227], ["N", 0.0, 0.8333, 0.1227], ["N", 1.0, 0.3333, 0.1227], ["Ga", 0.1667, 0.6667, 0.1638], ["Ga", 0.3333, 1.0, 0.1638], ["Ga", 0.1667, 0.1667, 0.1638], ["Ga", 0.3333, 0.5, 0.1638], ["Ga", 0.5, 0.8333, 0.1638], ["Ga", 0.5, 0.3333, 0.1638], ["Ga", 0.6667, 0.6667, 0.1638], ["Ga", 0.8333, 1.0, 0.1638], ["Ga", 0.6667, 0.1667, 0.1638], ["Ga", 0.8333, 0.5, 0.1638], ["Ga", 0.0, 0.8333, 0.1638], ["Ga", 1.0, 0.3333, 0.1638], ["N", 0.0, 0.5, 0.1773], ["N", 0.1667, 0.8333, 0.1773], ["N", 0.0, 0.0, 0.1773], ["N", 0.1667, 0.3333, 0.1773], ["N", 0.3333, 0.6667, 0.1773], ["N", 0.3333, 0.1667, 0.1773], ["N", 0.5, 0.5, 0.1773], ["N", 0.6667, 0.8333, 0.1773], ["N", 0.5, 0.0, 0.1773], ["N", 0.6667, 0.3333, 0.1773], ["N", 0.8333, 0.6667, 0.1773], ["N", 0.8333, 0.1667, 0.1773], ["Ga", 0.0, 0.5, 0.2185], ["Ga", 0.1667, 0.8333, 0.2185], ["Ga", 0.0, 0.0, 0.2185], ["Ga", 0.1667, 0.3333, 0.2185], ["Ga", 0.3333, 0.6667, 0.2185], ["Ga", 0.3333, 0.1667, 0.2185], ["Ga", 0.5, 0.5, 0.2185], ["Ga", 0.6667, 0.8333, 0.2185], ["Ga", 0.5, 0.0, 0.2185], ["Ga", 0.6667, 0.3333, 0.2185], ["Ga", 0.8333, 0.6667, 0.2185], ["Ga", 0.8333, 0.1667, 0.2185], ["N", 0.1667, 0.6667, 0.2319], ["N", 0.3333, 1.0, 0.2319], ["N", 0.1667, 0.1667, 0.2319], ["N", 0.3333, 0.5, 0.2319], ["N", 0.5, 0.8333, 0.2319], ["N", 0.5, 0.3333, 0.2319], ["N", 0.6667, 0.6667, 0.2319], ["N", 0.8333, 1.0, 0.2319], ["N", 0.6667, 0.1667, 0.2319], ["N", 0.8333, 0.5, 0.2319], ["N", 0.0, 0.8333, 0.2319], ["N", 1.0, 0.3333, 0.2319], ["H", 0.3333, 1.0, 0.2534], ["H", 0.1667, 0.1667, 0.2534], ["H", 0.3333, 0.5, 0.2534], ["H", 0.5, 0.8333, 0.2534], ["H", 0.6667, 0.6667, 0.2534], ["H", 0.6667, 0.1667, 0.2534], ["H", 0.8333, 0.5, 0.2534], ["H", 0.0, 0.8333, 0.2534], ["H", 1.0, 0.3333, 0.2534], ["O", 0.742, 0.0356, 0.8378], ["O", 0.2313, 0.2515, 0.9079], ["O", 0.5699, 0.4658, 0.9072], ["Nd", 0.0682, 0.9173, 0.775], ["Ta", 0.6449, 0.4108, 0.7159], ["Ta", 0.7923, 0.7964, 0.648], ["O", 0.3375, 0.2751, 0.6764], ["O", 0.1846, 0.8129, 0.6283], ["Nd", 0.972, 0.7698, 0.892], ["Nd", 0.4494, 0.5469, 0.6984], ["Ta", 0.5317, 0.8535, 0.6547], ["O", 0.6665, 0.369, 0.754], ["O", 0.9894, 0.5263, 0.8118], ["O", 0.9688, 0.0132, 0.8025], ["O", 0.4569, 0.4708, 0.6269], ["O", 0.9657, 0.7555, 0.8167], ["O", 0.5468, 0.5215, 0.9618], ["O", 0.0599, 0.5195, 0.6281], ["O", 0.24, 0.9224, 0.8108], ["Ta", 0.0318, 0.4966, 0.6986], ["Ta", 0.9967, 0.5314, 0.7711], ["O", 0.764, 0.7372, 0.9216], ["O", 0.5274, 0.9891, 0.6294], ["Nd", 0.3375, 0.7739, 0.7375], ["Nd", 0.3206, 0.693, 0.8756], ["Nd", 0.4017, 0.609, 0.8014], ["O", 0.0625, 0.6587, 0.678], ["O", 0.2239, 0.1193, 0.8583], ["O", 0.8541, 0.8447, 0.7447], ["O", 0.0479, 0.2463, 0.8538], ["O", 0.4428, 0.3845, 0.7889], ["O", 0.099, 0.5429, 0.7358], ["Ta", 0.5664, 0.5359, 0.8685], ["Ta", 0.7211, 0.5557, 0.9377], ["Nd", 0.3784, 0.0324, 0.9283], ["O", 0.8613, 0.1901, 0.6273], ["O", 0.1921, 0.5157, 0.6815], ["O", 0.7534, 0.0166, 0.7669], ["Ta", 0.8844, 0.7257, 0.7188], ["O", 0.824, 0.1545, 0.9601], ["Nd", 0.6827, 0.468, 0.797], ["O", 0.8621, 0.545, 0.9156], ["O", 0.0306, 0.5229, 0.9637], ["O", 0.8904, 0.3331, 0.7714], ["O", 0.4412, 0.3469, 0.7279], ["O", 0.5772, 0.2217, 0.7045], ["O", 0.5323, 0.3892, 0.8453], ["Ta", 0.4684, 0.3335, 0.6469], ["O", 0.79, 0.654, 0.6282], ["O", 0.1829, 0.3481, 0.7867], ["O", 0.9729, 0.9948, 0.9635], ["Ta", 0.3104, 0.3391, 0.7608], ["O", 0.8943, 0.3176, 0.6936], ["O", 0.843, 0.6655, 0.9661], ["O", 0.5996, 0.2255, 0.8025], ["O", 0.1691, 0.3018, 0.961], ["O", 0.3584, 0.688, 0.6283], ["O", 0.5488, 0.66, 0.8411], ["O", 0.9381, 0.9518, 0.8719], ["Nd", 0.4032, 0.1385, 0.8304], ["O", 0.1382, 0.9836, 0.9179], ["O", 0.5015, 0.9962, 0.9595], ["O", 0.8933, 0.6182, 0.7651], ["O", 0.4909, 0.8058, 0.775], ["Ta", 0.1961, 0.6678, 0.9442], ["Nd", 0.9545, 0.2073, 0.8054], ["O", 0.3448, 0.5119, 0.745], ["O", 0.2967, 0.1447, 0.961], ["O", 0.557, 0.7797, 0.7248], ["Ta", 0.1936, 0.6758, 0.6488], ["Ta", 0.0895, 0.14, 0.8766], ["O", 0.3409, 0.6568, 0.9623], ["O", 0.0757, 0.8284, 0.7276], ["O", 0.9446, 0.9449, 0.6299], ["O", 0.8531, 0.5316, 0.711], ["Nd", 0.3614, 0.4664, 0.9299], ["O", 0.6715, 0.8476, 0.6253], ["O", 0.6476, 0.9894, 0.6785], ["O", 0.8782, 0.8021, 0.684], ["O", 0.1233, 0.7337, 0.8621], ["O", 0.3466, 0.1646, 0.6277], ["O", 0.1564, 0.5296, 0.9156], ["O", 0.6052, 0.7264, 0.6685], ["O", 0.279, 0.8027, 0.9143], ["Nd", 0.8888, 0.3465, 0.93], ["O", 0.1837, 0.8192, 0.9625], ["O", 0.75, 0.1542, 0.8985], ["O", 0.6316, 0.3253, 0.6298], ["O", 0.5896, 0.8682, 0.8895], ["Nd", 0.3212, 0.1081, 0.7103], ["O", 0.2087, 0.1443, 0.7507], ["Ta", 0.6457, 0.0322, 0.8701], ["Nd", 0.7987, 0.8364, 0.8306], ["Nd", 0.7661, 0.9519, 0.9307], ["O", 0.4009, 0.5387, 0.8845], ["O", 0.1777, 0.6992, 0.7793], ["Nd", 0.6322, 0.1452, 0.7592], ["O", 0.4799, 0.0358, 0.8662], ["O", 0.9777, 0.1184, 0.9154], ["O", 0.3998, 0.001, 0.7416], ["O", 0.2807, 0.6823, 0.8295], ["O", 0.3625, 0.7898, 0.6767], ["O", 0.7617, 0.6505, 0.864], ["O", 0.6992, 0.3714, 0.9577], ["Nd", 0.7283, 0.2077, 0.6581], ["Ta", 0.6695, 0.8286, 0.7569], ["O", 0.6008, 0.4518, 0.6777], ["Ta", 0.1271, 0.7304, 0.8222], ["Ta", 0.1272, 0.1224, 0.9402], ["O", 0.6577, 0.703, 0.7867], ["O", 0.6725, 0.6018, 0.7248]]}, "structure_after_r2scan": {"lattice_angstrom": [[9.567, 5.524, 0.0], [-9.567, 5.524, 0.0], [0.0, 0.0, 47.555]], "sites_fractional": [["Ga", 0.0047, 0.4999, 0.5911], ["Ga", 0.1675, 0.8327, 0.5904], ["Ga", 0.9899, 0.9935, 0.5929], ["Ga", 0.1644, 0.3321, 0.5846], ["Ga", 0.3349, 0.6698, 0.5899], ["Ga", 0.3352, 0.1646, 0.5909], ["Ga", 0.4963, 0.4969, 0.5898], ["Ga", 0.6649, 0.8365, 0.5873], ["Ga", 0.501, 0.0003, 0.591], ["Ga", 0.6608, 0.3317, 0.5923], ["Ga", 0.8282, 0.6634, 0.5904], ["Ga", 0.8325, 0.1674, 0.5909], ["N", 0.1676, 0.6672, 0.576], ["N", 0.3332, 0.9984, 0.5769], ["N", 0.162, 0.1613, 0.5787], ["N", 0.3313, 0.5007, 0.5764], ["N", 0.498, 0.8342, 0.5754], ["N", 0.4981, 0.3328, 0.5759], ["N", 0.6623, 0.6648, 0.5763], ["N", 0.8343, 0.0024, 0.5759], ["N", 0.6647, 0.1687, 0.577], ["N", 0.8336, 0.4979, 0.5787], ["N", 0.998, 0.8315, 0.578], ["N", 0.0005, 0.3347, 0.5757], ["Ga", 0.1668, 0.6668, 0.5356], ["Ga", 0.3339, 0.9994, 0.536], ["Ga", 0.1659, 0.164, 0.5359], ["Ga", 0.3344, 0.5017, 0.535], ["Ga", 0.4995, 0.8341, 0.5351], ["Ga", 0.5005, 0.3331, 0.5356], ["Ga", 0.6661, 0.6662, 0.5354], ["Ga", 0.8343, 0.0013, 0.5355], ["Ga", 0.6659, 0.1671, 0.5362], ["Ga", 0.833, 0.499, 0.5366], ["Ga", 0.9999, 0.8331, 0.5363], ["Ga", 0.9986, 0.3337, 0.5349], ["N", 0.0, 0.5, 0.5219], ["N", 0.1667, 0.8333, 0.5219], ["N", 0.0, 0.0, 0.5219], ["N", 0.1667, 0.3333, 0.5219], ["N", 0.3333, 0.6667, 0.5219], ["N", 0.3333, 0.1667, 0.5219], ["N", 0.5, 0.5, 0.5219], ["N", 0.6667, 0.8333, 0.5219], ["N", 0.5, 0.0, 0.5219], ["N", 0.6667, 0.3333, 0.5219], ["N", 0.8333, 0.6667, 0.5219], ["N", 0.8333, 0.1667, 0.5219], ["Ga", 0.0, 0.5, 0.4808], ["Ga", 0.1667, 0.8333, 0.4808], ["Ga", 0.0, 0.0, 0.4808], ["Ga", 0.1667, 0.3333, 0.4808], ["Ga", 0.3333, 0.6667, 0.4808], ["Ga", 0.3333, 0.1667, 0.4808], ["Ga", 0.5, 0.5, 0.4808], ["Ga", 0.6667, 0.8333, 0.4808], ["Ga", 0.5, 0.0, 0.4808], ["Ga", 0.6667, 0.3333, 0.4808], ["Ga", 0.8333, 0.6667, 0.4808], ["Ga", 0.8333, 0.1667, 0.4808], ["N", 0.1667, 0.6667, 0.4673], ["N", 0.3333, 1.0, 0.4673], ["N", 0.1667, 0.1667, 0.4673], ["N", 0.3333, 0.5, 0.4673], ["N", 0.5, 0.8333, 0.4673], ["N", 0.5, 0.3333, 0.4673], ["N", 0.6667, 0.6667, 0.4673], ["N", 0.8333, 1.0, 0.4673], ["N", 0.6667, 0.1667, 0.4673], ["N", 0.8333, 0.5, 0.4673], ["N", 0.0, 0.8333, 0.4673], ["N", 1.0, 0.3333, 0.4673], ["Ga", 0.1667, 0.6667, 0.4262], ["Ga", 0.3333, 1.0, 0.4262], ["Ga", 0.1667, 0.1667, 0.4262], ["Ga", 0.3333, 0.5, 0.4262], ["Ga", 0.5, 0.8333, 0.4262], ["Ga", 0.5, 0.3333, 0.4262], ["Ga", 0.6667, 0.6667, 0.4262], ["Ga", 0.8333, 1.0, 0.4262], ["Ga", 0.6667, 0.1667, 0.4262], ["Ga", 0.8333, 0.5, 0.4262], ["Ga", 0.0, 0.8333, 0.4262], ["Ga", 1.0, 0.3333, 0.4262], ["N", 0.0, 0.5, 0.4127], ["N", 0.1667, 0.8333, 0.4127], ["N", 0.0, 0.0, 0.4127], ["N", 0.1667, 0.3333, 0.4127], ["N", 0.3333, 0.6667, 0.4127], ["N", 0.3333, 0.1667, 0.4127], ["N", 0.5, 0.5, 0.4127], ["N", 0.6667, 0.8333, 0.4127], ["N", 0.5, 0.0, 0.4127], ["N", 0.6667, 0.3333, 0.4127], ["N", 0.8333, 0.6667, 0.4127], ["N", 0.8333, 0.1667, 0.4127], ["Ga", 0.0, 0.5, 0.3715], ["Ga", 0.1667, 0.8333, 0.3715], ["Ga", 0.0, 0.0, 0.3715], ["Ga", 0.1667, 0.3333, 0.3715], ["Ga", 0.3333, 0.6667, 0.3715], ["Ga", 0.3333, 0.1667, 0.3715], ["Ga", 0.5, 0.5, 0.3715], ["Ga", 0.6667, 0.8333, 0.3715], ["Ga", 0.5, 0.0, 0.3715], ["Ga", 0.6667, 0.3333, 0.3715], ["Ga", 0.8333, 0.6667, 0.3715], ["Ga", 0.8333, 0.1667, 0.3715], ["N", 0.1667, 0.6667, 0.3581], ["N", 0.3333, 1.0, 0.3581], ["N", 0.1667, 0.1667, 0.3581], ["N", 0.3333, 0.5, 0.3581], ["N", 0.5, 0.8333, 0.3581], ["N", 0.5, 0.3333, 0.3581], ["N", 0.6667, 0.6667, 0.3581], ["N", 0.8333, 1.0, 0.3581], ["N", 0.6667, 0.1667, 0.3581], ["N", 0.8333, 0.5, 0.3581], ["N", 0.0, 0.8333, 0.3581], ["N", 1.0, 0.3333, 0.3581], ["H", 0.3333, 1.0, 0.3366], ["H", 0.1667, 0.1667, 0.3366], ["H", 0.3333, 0.5, 0.3366], ["H", 0.5, 0.8333, 0.3366], ["H", 0.6667, 0.6667, 0.3366], ["H", 0.6667, 0.1667, 0.3366], ["H", 0.8333, 0.5, 0.3366], ["H", 0.0, 0.8333, 0.3366], ["H", 1.0, 0.3333, 0.3366], ["Ga", 0.0021, 0.5024, 0.0017], ["Ga", 0.1717, 0.8348, 0.0001], ["Ga", 0.9971, 0.9974, 0.0008], ["Ga", 0.1669, 0.3275, 0.9984], ["Ga", 0.3351, 0.6623, 0.0013], ["Ga", 0.3301, 0.1642, 0.9986], ["Ga", 0.5055, 0.5011, 0.9987], ["Ga", 0.6675, 0.8315, 0.0086], ["Ga", 0.5062, 0.0033, 0.9967], ["Ga", 0.6704, 0.3389, 0.9954], ["Ga", 0.8391, 0.6674, 0.0029], ["Ga", 0.8342, 0.1721, 0.9981], ["N", 0.1716, 0.6679, 0.0144], ["N", 0.3393, 0.0022, 0.0125], ["N", 0.1652, 0.1631, 0.0138], ["N", 0.3356, 0.4958, 0.0127], ["N", 0.4997, 0.8329, 0.0131], ["N", 0.5006, 0.3319, 0.0114], ["N", 0.6683, 0.6654, 0.0151], ["N", 0.8322, 0.0029, 0.0139], ["N", 0.6678, 0.1713, 0.012], ["N", 0.8337, 0.4975, 0.0142], ["N", 0.0061, 0.8364, 0.0141], ["N", 0.004, 0.334, 0.0128], ["Ga", 0.1668, 0.667, 0.055], ["Ga", 0.3346, 0.001, 0.0536], ["Ga", 0.1675, 0.1669, 0.0544], ["Ga", 0.3333, 0.4983, 0.0541], ["Ga", 0.4976, 0.8342, 0.0551], ["Ga", 0.5006, 0.3324, 0.0532], ["Ga", 0.6662, 0.6641, 0.056], ["Ga", 0.8354, 0.0032, 0.0554], ["Ga", 0.6666, 0.1682, 0.0531], ["Ga", 0.8323, 0.4978, 0.0547], ["Ga", 0.0018, 0.8344, 0.0548], ["Ga", 0.0009, 0.3332, 0.054], ["N", 0.0, 0.5, 0.0681], ["N", 0.1667, 0.8333, 0.0681], ["N", 0.0, 0.0, 0.0681], ["N", 0.1667, 0.3333, 0.0681], ["N", 0.3333, 0.6667, 0.0681], ["N", 0.3333, 0.1667, 0.0681], ["N", 0.5, 0.5, 0.0681], ["N", 0.6667, 0.8333, 0.0681], ["N", 0.5, 0.0, 0.0681], ["N", 0.6667, 0.3333, 0.0681], ["N", 0.8333, 0.6667, 0.0681], ["N", 0.8333, 0.1667, 0.0681], ["Ga", 0.0, 0.5, 0.1092], ["Ga", 0.1667, 0.8333, 0.1092], ["Ga", 0.0, 0.0, 0.1092], ["Ga", 0.1667, 0.3333, 0.1092], ["Ga", 0.3333, 0.6667, 0.1092], ["Ga", 0.3333, 0.1667, 0.1092], ["Ga", 0.5, 0.5, 0.1092], ["Ga", 0.6667, 0.8333, 0.1092], ["Ga", 0.5, 0.0, 0.1092], ["Ga", 0.6667, 0.3333, 0.1092], ["Ga", 0.8333, 0.6667, 0.1092], ["Ga", 0.8333, 0.1667, 0.1092], ["N", 0.1667, 0.6667, 0.1227], ["N", 0.3333, 1.0, 0.1227], ["N", 0.1667, 0.1667, 0.1227], ["N", 0.3333, 0.5, 0.1227], ["N", 0.5, 0.8333, 0.1227], ["N", 0.5, 0.3333, 0.1227], ["N", 0.6667, 0.6667, 0.1227], ["N", 0.8333, 1.0, 0.1227], ["N", 0.6667, 0.1667, 0.1227], ["N", 0.8333, 0.5, 0.1227], ["N", 0.0, 0.8333, 0.1227], ["N", 1.0, 0.3333, 0.1227], ["Ga", 0.1667, 0.6667, 0.1638], ["Ga", 0.3333, 1.0, 0.1638], ["Ga", 0.1667, 0.1667, 0.1638], ["Ga", 0.3333, 0.5, 0.1638], ["Ga", 0.5, 0.8333, 0.1638], ["Ga", 0.5, 0.3333, 0.1638], ["Ga", 0.6667, 0.6667, 0.1638], ["Ga", 0.8333, 1.0, 0.1638], ["Ga", 0.6667, 0.1667, 0.1638], ["Ga", 0.8333, 0.5, 0.1638], ["Ga", 0.0, 0.8333, 0.1638], ["Ga", 1.0, 0.3333, 0.1638], ["N", 0.0, 0.5, 0.1773], ["N", 0.1667, 0.8333, 0.1773], ["N", 0.0, 0.0, 0.1773], ["N", 0.1667, 0.3333, 0.1773], ["N", 0.3333, 0.6667, 0.1773], ["N", 0.3333, 0.1667, 0.1773], ["N", 0.5, 0.5, 0.1773], ["N", 0.6667, 0.8333, 0.1773], ["N", 0.5, 0.0, 0.1773], ["N", 0.6667, 0.3333, 0.1773], ["N", 0.8333, 0.6667, 0.1773], ["N", 0.8333, 0.1667, 0.1773], ["Ga", 0.0, 0.5, 0.2185], ["Ga", 0.1667, 0.8333, 0.2185], ["Ga", 0.0, 0.0, 0.2185], ["Ga", 0.1667, 0.3333, 0.2185], ["Ga", 0.3333, 0.6667, 0.2185], ["Ga", 0.3333, 0.1667, 0.2185], ["Ga", 0.5, 0.5, 0.2185], ["Ga", 0.6667, 0.8333, 0.2185], ["Ga", 0.5, 0.0, 0.2185], ["Ga", 0.6667, 0.3333, 0.2185], ["Ga", 0.8333, 0.6667, 0.2185], ["Ga", 0.8333, 0.1667, 0.2185], ["N", 0.1667, 0.6667, 0.2319], ["N", 0.3333, 1.0, 0.2319], ["N", 0.1667, 0.1667, 0.2319], ["N", 0.3333, 0.5, 0.2319], ["N", 0.5, 0.8333, 0.2319], ["N", 0.5, 0.3333, 0.2319], ["N", 0.6667, 0.6667, 0.2319], ["N", 0.8333, 1.0, 0.2319], ["N", 0.6667, 0.1667, 0.2319], ["N", 0.8333, 0.5, 0.2319], ["N", 0.0, 0.8333, 0.2319], ["N", 1.0, 0.3333, 0.2319], ["H", 0.3333, 1.0, 0.2534], ["H", 0.1667, 0.1667, 0.2534], ["H", 0.3333, 0.5, 0.2534], ["H", 0.5, 0.8333, 0.2534], ["H", 0.6667, 0.6667, 0.2534], ["H", 0.6667, 0.1667, 0.2534], ["H", 0.8333, 0.5, 0.2534], ["H", 0.0, 0.8333, 0.2534], ["H", 1.0, 0.3333, 0.2534], ["O", 0.7133, 0.0375, 0.8387], ["O", 0.2189, 0.2511, 0.9065], ["O", 0.5591, 0.4842, 0.9057], ["Nd", 0.0578, 0.9407, 0.7761], ["Ta", 0.6225, 0.4226, 0.7133], ["Ta", 0.7857, 0.798, 0.6489], ["O", 0.3087, 0.2757, 0.6749], ["O", 0.1797, 0.8143, 0.6288], ["Nd", 0.959, 0.7837, 0.8885], ["Nd", 0.4319, 0.5662, 0.6992], ["Ta", 0.5257, 0.8583, 0.6552], ["O", 0.6143, 0.3346, 0.7488], ["O", 0.9944, 0.5559, 0.8141], ["O", 0.9364, 0.0216, 0.8001], ["O", 0.4521, 0.4594, 0.6272], ["O", 0.9651, 0.7861, 0.8172], ["O", 0.5353, 0.5276, 0.9606], ["O", 0.0614, 0.5213, 0.6282], ["O", 0.2385, 0.9556, 0.811], ["Ta", 0.0139, 0.4985, 0.6998], ["Ta", 0.9779, 0.5448, 0.7738], ["O", 0.752, 0.7593, 0.9225], ["O", 0.5229, 0.9934, 0.6292], ["Nd", 0.3137, 0.7848, 0.736], ["Nd", 0.309, 0.6942, 0.8741], ["Nd", 0.3994, 0.6467, 0.7984], ["O", 0.0523, 0.6596, 0.6781], ["O", 0.2126, 0.1703, 0.8519], ["O", 0.8382, 0.8599, 0.7448], ["O", 0.0095, 0.2563, 0.8539], ["O", 0.4268, 0.428, 0.7876], ["O", 0.0702, 0.5483, 0.7377], ["Ta", 0.5501, 0.5484, 0.8661], ["Ta", 0.711, 0.5826, 0.9359], ["Nd", 0.3669, 0.0159, 0.9298], ["O", 0.8529, 0.2006, 0.6272], ["O", 0.1773, 0.5126, 0.6854], ["O", 0.7453, 0.0489, 0.7631], ["Ta", 0.8669, 0.7307, 0.7213], ["O", 0.8319, 0.1803, 0.9601], ["Nd", 0.6436, 0.4494, 0.7912], ["O", 0.8487, 0.5647, 0.9141], ["O", 0.02, 0.5261, 0.9632], ["O", 0.8517, 0.3505, 0.7777], ["O", 0.4127, 0.3662, 0.7268], ["O", 0.5389, 0.2516, 0.6901], ["O", 0.5254, 0.4046, 0.8428], ["Ta", 0.4604, 0.328, 0.6508], ["O", 0.785, 0.6574, 0.6287], ["O", 0.15, 0.361, 0.7852], ["O", 0.9664, 0.0016, 0.9628], ["Ta", 0.2875, 0.3634, 0.7606], ["O", 0.8724, 0.3232, 0.693], ["O", 0.8334, 0.6712, 0.9658], ["O", 0.5577, 0.2233, 0.8034], ["O", 0.1749, 0.3002, 0.9602], ["O", 0.3535, 0.6912, 0.6287], ["O", 0.5286, 0.673, 0.8401], ["O", 0.9397, 0.9665, 0.8672], ["Nd", 0.3923, 0.1475, 0.837], ["O", 0.1346, 0.9781, 0.9167], ["O", 0.5179, 0.9919, 0.9586], ["O", 0.8611, 0.6162, 0.7665], ["O", 0.4784, 0.8496, 0.7724], ["Ta", 0.1892, 0.661, 0.943], ["Nd", 0.9323, 0.2184, 0.8049], ["O", 0.3234, 0.5394, 0.7461], ["O", 0.291, 0.1352, 0.96], ["O", 0.5399, 0.789, 0.7246], ["Ta", 0.1869, 0.6774, 0.6496], ["Ta", 0.0714, 0.1577, 0.874], ["O", 0.329, 0.6422, 0.9614], ["O", 0.0583, 0.8358, 0.7305], ["O", 0.9382, 0.9456, 0.6305], ["O", 0.829, 0.5354, 0.7105], ["Nd", 0.3491, 0.464, 0.9281], ["O", 0.6656, 0.8499, 0.6257], ["O", 0.6347, 0.9972, 0.6792], ["O", 0.8658, 0.8013, 0.6856], ["O", 0.12, 0.7548, 0.8626], ["O", 0.3477, 0.1638, 0.6286], ["O", 0.1417, 0.5241, 0.9145], ["O", 0.5998, 0.7386, 0.6694], ["O", 0.2803, 0.7973, 0.9138], ["Nd", 0.8629, 0.3633, 0.9304], ["O", 0.1936, 0.8228, 0.9621], ["O", 0.7483, 0.1582, 0.901], ["O", 0.6316, 0.3307, 0.6309], ["O", 0.5706, 0.8751, 0.8912], ["Nd", 0.2959, 0.1308, 0.7114], ["O", 0.1933, 0.1624, 0.7526], ["Ta", 0.6323, 0.0415, 0.8727], ["Nd", 0.7811, 0.8478, 0.8292], ["Nd", 0.7536, 0.9794, 0.9325], ["O", 0.3795, 0.5378, 0.883], ["O", 0.1607, 0.7259, 0.779], ["Nd", 0.5812, 0.12, 0.7644], ["O", 0.4722, 0.061, 0.8735], ["O", 0.9683, 0.1076, 0.9138], ["O", 0.3881, 0.0137, 0.7356], ["O", 0.2877, 0.7218, 0.8285], ["O", 0.3538, 0.782, 0.6776], ["O", 0.7452, 0.6716, 0.864], ["O", 0.691, 0.3741, 0.957], ["Nd", 0.7129, 0.2072, 0.6581], ["Ta", 0.6619, 0.8584, 0.7551], ["O", 0.5756, 0.4881, 0.6785], ["Ta", 0.1264, 0.76, 0.8221], ["Ta", 0.1206, 0.1181, 0.938], ["O", 0.6403, 0.7418, 0.7868], ["O", 0.6562, 0.6054, 0.7278]]}, "definitions": "The barrier for holes is the channel's valence edge less the insulator's, and that for electrons is the insulator's conduction edge less the channel's. By our own rule, the glass's valence edge passes over one filled level for every 20 anions, which in oxides usually puts it 0.2 to 0.7 eV under the highest, and with nitrogen can put it further. Its conduction edge passes over up to as many empty levels that are spread over fewer than ten atoms.", "run_times": ["r²SCAN and HSE06 on the channel's crystal in our DFT code (4 atoms): 11 s on 16 vCPUs (Intel Xeon).", "melt, quench and vibrations of the glass with PET-MAD, 6 runs (96 atoms): 1,132 to 1,671 s each on 4 vCPUs (AMD EPYC, Intel Xeon).", "r²SCAN relaxation of the glass in our DFT code, 6 runs (96 atoms): 250 to 911 s each on 16 vCPUs (AMD EPYC, Intel Xeon).", "levels of the glass in our DFT code, once with HSE06 and twice with dielectric-dependent PBE0, 6 runs (96 atoms): 304 to 389 s each on 16 vCPUs (Intel Xeon).", "melt and quench of the insulator on the channel with PET-MAD, 10 runs (279 atoms): 977 to 1,792 s each on 16 vCPUs (AMD EPYC).", "r²SCAN relaxation of the stack in our DFT code, 10 runs (369 atoms): 523 to 951 s each on 16 vCPUs (AMD EPYC, Intel Xeon)."]}